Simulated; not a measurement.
{"formula": "Ba2LuBiO6", "space_group": "R-3", "property": "effective masses", "method": {"name": "r²SCAN without spin–orbit coupling or phonons, as the bare bands' conductivity masses, averaged over each edge's carriers at 300 K", "program": "The DFT code and BoltzTraP2 26.3.1", "known_error": "In our tests against HSE06 with spin–orbit coupling, r²SCAN's mean masses were 8% off for the electrons of 12 semiconductors and 13% off for the holes of nine, which were mostly too light."}, "notes": ["A carrier's mass is the harmonic mean over directions.", "The distance to the next band is the least at one k-point, among the states within 0.1 eV of the edge.", "r²SCAN puts lutetium's filled 4f level too high, so it may form the valence top here or mix into it, where a real crystal's doesn't.", "Coordinates of k are in the reciprocal axes of the conventional cell.", "The remaining notes are on the crystal's structure and ground state.", "The gap in r²SCAN is typically 20 to 30% too narrow, by our tests."], "values": {"electron_mass_mₑ": 0.38, "electron_masses_by_direction_mₑ": {"in the ab plane": 0.39, "along c": 0.37}, "electron_density_of_states_mass_mₑ": 0.37, "effective_density_of_conduction_states_at_300_K_per_cm3": 5.7e+18, "conduction_bottom_at": "Γ", "distance_to_the_next_conduction_band_eV": 3.14, "hole_mass_mₑ": 1.3, "hole_masses_by_direction_mₑ": {"in the ab plane": 1.5, "along c": 1.1}, "hole_density_of_states_mass_mₑ": 5.1, "effective_density_of_valence_states_at_300_K_per_cm3": 2.9e+20, "valence_top_at": "zone-boundary point k = (0.5, 0, 0.5)", "distance_to_the_next_valence_band_eV": 0.0}, "structure": {"cell": {"a": 6.038, "c": 14.723}, "sites": [["Ba", "6c", 0, 0, 0.2502], ["Lu", "3a", 0, 0, 0], ["Bi", "3b", 0, 0, 0.5], ["O", "18f", 0.007, 0.4683, 0.2486]], "relaxed_in": "r²SCAN", "starting_structure": "a calculated one from the Materials Project"}, "ground_state": {"method": "r²SCAN", "program": "dft", "energy_above_hull_meV_per_atom": 0, "magnetic_order": "none"}, "run_times": {"this_property": ["r²SCAN single point with band energies, 2 runs (10 atoms, 4×4×4 k-mesh): 11 s (bands at 60 k-points) and 17 s (bands at 75 k-points) on 4 vCPUs (AMD EPYC).", "r²SCAN single point with band energies, 4 runs (10 atoms, 4×4×4 k-mesh): from 9 s (bands at 320 k-points) to 16 s (bands at 296 k-points) on 16 vCPUs (AMD EPYC), summing to 48 s.", "BoltzTraP2, band interpolation and Boltzmann transport (10 atoms, 7 bands, 651 irreducible k-points): 32 s on 4 vCPUs (Intel Xeon).", "Together these used 17 vCPU-minutes."]}}